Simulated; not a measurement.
{"fragment": "cyclo[CH(SiI2)CHCHCHCH]", "formula": "SiC5H5I2", "face": "C54-TiSi₂(131)", "about": "Part of a network of reactions for the thermal atomic layer deposition of TiSi2 on itself. The slab was cut from the crystal at rev-vdW-DF2's lattice (a = 4.805, b = 8.267, c = 8.541 Å), and is 7.5 Å thick, with its lowest 50% of atoms held and Si and Ti outermost. In rev-vdW-DF2 its surface energy is 10% above that of the lowest face that was tried, (111), at chemical potentials midway between those of the film's equilibria with its two neighbouring solids. In rev-vdW-DF2's tests of this slab with Cl, CO and an adatom, a finer k-mesh than the energies' moved an energy of adsorption by up to 0.01 eV (0.8%), a wider cell (where the site was the same) by 0.008 eV (0.5%), and more held layers by 0.01 eV (0.7%), where the percentages are of those energies' mean size. By rev-vdW-DF2's static energies this ending would take up more Si even at the film's Si-poor limit, so a lone fragment here binds to a face that would probably be partly covered. The film is taken to be this form of the crystal, though it may grow in another, or be amorphous.", "method": "Plane-wave PAW DFT. rev-vdW-DF2 made the structures and vibrations, from starts that learned potentials proposed, and r²SCAN+rVV10, optB88-vdW and RPBE are single points on those structures. optB88-vdW is close kin to rev-vdW-DF2, so their agreement shows little, and RPBE has no dispersion, so it binds large fragments too weakly. A star marks what is adsorbed. Each fragment is alone in its cell on a clean face, where a film that grows is crowded and rough. Energies are electronic, with no zero-point energy unless they say so. The slab is Ti24Si48, with its lowest 36 atoms held, in a cell of 1.11 nm² by 25 Å, with a dipole correction. Its k-mesh is 2×2 shifted for structures and 3×3 shifted for energies, which are extrapolated from a Gaussian smearing of 0.2 eV. Each energy had a search for lower electronic states. rev-vdW-DF2's also tested for a magnet, and the other methods have spin only where it found one. Free molecules and solids were relaxed in rev-vdW-DF2 too, in cells and meshes of their own, and each method has one cutoff for them and the slab. Atoms count as bonded within 1.22 times the sum of their covalent radii plus 0.1 Å, and hollows of different stacking aren't told apart. Wavenumbers are with the slab held still, so by the reduced mass the stretch of a bond to one of its atoms is too low, by up to about half where that atom is much the lighter.", "search": "The learned potential PET-MAD relaxed 112 starts, which were made by docking it at random sites. It then tried 96 changes to the lowest. Another learned potential relaxed 144 more starts. DFT relaxed 5 of the proposed structures.", "known_errors": ["Against 9 binding energies of H, O and small molecules on Ru, Rh and Ir, derived from measurements, the mean absolute error was 0.33 eV (29% of the mean size) in rev-vdW-DF2, 0.49 (43%) in r²SCAN+rVV10, 0.33 (29%) in optB88-vdW and 0.29 (25%) in RPBE. In rev-vdW-DF2, all of them were too strong. RPBE's error is mostly that of NH₃ and two alkanes, which it binds too weakly or not at all. In rev-vdW-DF2, 7 differences between them of over 0.2 eV (0.61 on average) were 25% off, and 100% had the right sign. So rev-vdW-DF2 missed our pass mark (0.2 eV and 25%, with differences under 50% off and 85% right in sign). Trends between faces are barely tested. No measured case had a halogen, a precursor or a large ligand, or was on Mo or a compound.", "A random 75 early fragments were searched again, about three times as hard and from another seed. In rev-vdW-DF2 that found a state over 0.1 eV lower (3% of a mean formation energy) in 6 of them, by at most 0.8 eV. The larger ones among them had had about 50 to 65 starts on PET-MAD, where later ones have 112."], "first_starts_that_became_something_else_on_PET-MAD": {"cyclo[CH(SiI)CHCHCHCH]* + I*": 27, "cyclo[CH(Si)CHCHCHCH]* + 2 I*": 18, "[I][Si]1[CH]2[CH][CH][CH][CH]21* + I*": 5, "(Cp)* + 2 I* + Si*": 4, "others": 9}, "formation_energy_eV": {"reaction": "2 HI(g) + SiH4(g) + 5 CH4(g) → cyclo[CH(SiI2)CHCHCHCH]* + 10.5 H2(g)", "rev-vdW-DF2": 1.34, "r²SCAN+rVV10": 2.04, "optB88-vdW": 1.36, "RPBE": 4.29, "range": "2.95 eV, 131% of their mean size (0.70 eV without RPBE)", "signs": "agree"}, "in_rev-vdW-DF2": {"bonded": "I to 1 Ti; Si to 1 Si and 1 Ti; C to 1 Si; C to 2 Ti; C to 1 Ti", "bonds_to_the_slab_Å": {"I1–Ti(s)": [2.75], "Si2–Ti(s)": [2.51], "Si2–Si(s)": [2.81], "C6–Si(s)": [1.99], "C8–Ti(s)": [2.43, 2.48], "C10–Ti(s)": [2.23]}, "own_bonds_Å": {"I1–Si2": 2.79, "Si2–I3": 2.56, "Si2–C4": 1.95, "C4–C6": 1.56, "C6–C8": 1.53, "C8–C10": 1.45, "C4–C12": 1.5, "C10–C12": 1.39}, "bader_charge_e": -1.56, "bader_charges_e": {"I1": -0.46, "Si2": 0.94, "I3": -0.48, "C4": -0.58, "C6": -0.57, "C8": -0.34, "C10": -0.19, "C12": -0.11}, "work_function_eV": {"clean": 4.38, "with_it": 4.52}, "d_band_centre_of_the_bonded_atoms_when_clean_eV": 1.09, "largest_move_of_a_slab_atom_Å": 0.16, "poses_and_their_eV_above_it_on_the_structures_mesh": [["I to 1 Ti; Si to 1 Si and 1 Ti; C to 1 Si; C to 2 Ti; C to 1 Ti", 0.0], ["I to 1 Ti (×2); Si to 2 Si and 2 Ti; C to 1 Si; C to 2 Ti; C to 1 Ti (×2)", 0.01], ["I to 1 Ti; Si to 2 Si and 2 Ti; C to 1 Ti (×4)", 0.12], ["I to 1 Ti (×2); Si to 1 Si and 2 Ti", 0.23]], "structure_Å": "I1 0.00 0.00 2.79; Si2 0.33 -2.57 1.76; I3 2.08 -3.38 3.44; C4 -1.30 -3.35 2.50; H5 -1.08 -3.53 3.57; C6 -1.54 -4.70 1.75; H7 -0.99 -5.55 2.18; C8 -3.06 -4.86 1.67; H9 -3.55 -5.81 1.93; C10 -3.62 -3.62 2.17; H11 -4.69 -3.43 2.29; C12 -2.63 -2.67 2.40; H13 -2.82 -1.66 2.75; Ti(s) 0.02 0.09 0.04; Ti(s) 0.98 -2.82 -0.65; Si(s) -0.99 -4.23 -0.10; Ti(s) -2.76 -6.03 -0.50; Ti(s) -3.64 -3.21 -0.03"}, "doubts": ["Some of these results are doubtful; see the notes after them."], "notes_on_the_results": {"doubts": ["In DFT 1 of its 5 starts didn't stay whole, and the lowest of those became cyclo[CH(Si)CHCHCHCH]* + 2 I*, so this minimum may be a high and short-lived one, whose energy is no guide to how strongly the face binds it."]}, "run_times": ["a search for a fragment's poses with the learned potential PET-MAD (85 atoms): 932 s on 16 vCPUs (Intel Xeon).", "relaxations with a learned potential, and not DFT (85 atoms): 22 s on one shared H100.", "rev-vdW-DF2 relaxation of a slab, 6 runs (72 to 85 atoms): 31 to 303 s each on 16 vCPUs (AMD EPYC, Intel Xeon).", "rev-vdW-DF2 single point on a slab, with a search for lower electronic states, 4 runs (72 to 85 atoms): 14 to 344 s each on 16 vCPUs (AMD EPYC, Intel Xeon).", "r²SCAN+rVV10 single point on a slab, with a search for lower electronic states, 2 runs (72 to 85 atoms): 104 to 161 s each on 16 vCPUs (AMD EPYC).", "optB88-vdW single point on a slab, with a search for lower electronic states, 2 runs (72 to 85 atoms): 31 to 41 s each on 16 vCPUs (AMD EPYC).", "RPBE single point on a slab, with a search for lower electronic states, 2 runs (72 to 85 atoms): 40 to 43 s each on 16 vCPUs (Intel Xeon).", "rev-vdW-DF2 force constants of an adsorbate by finite differences in the DFT code, 3 runs (85 atoms): 307 to 420 s each on 16 vCPUs (AMD EPYC, Intel Xeon)."]}